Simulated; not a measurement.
{"formula": "CrPd3Au12", "space_group": "P4/mmm", "property": "relaxed structure and formation energy", "method": {"name": "r²SCAN", "program": "dft", "known_error": "On magnetic metals in our tests, it missed measured formation enthalpies by 0.08 eV per atom and volumes by 2% on average. Its competing phases and elements may have used any of our builds. Put on one zero, their energies agreed within 0.13 meV per atom in nine of ten, but about one magnetic run in fifty ended in another state."}, "notes": ["A learned potential took the relaxation's first steps, and DFT finished it. No distortion of lower symmetry was looked for, except any that an order of spins or orbitals brings, so the crystal may be unstable against one.", "The values with spin–orbit coupling rest on a further run, with no atom moved and the spins started along c. All the others leave it out.", "The hull is built from a list of measured and predicted phases of these elements, in the same method. Most of those were relaxed by a learned potential and then loosely by DFT, which in a few left the potential's cell as it was.", "In our tests the cohesive energies of 22 transition metals missed by 0.4 eV per atom on average, and a compound carries its elements' errors in proportion.", "The states at the Fermi level are averaged over about 0.1 eV.", "A label such as Pd1 counts that element's sites, in the structure's order.", "The formation energy is relative to antiferromagnetic bcc Cr, fcc Pd (ferromagnetic in r²SCAN, unlike the real metal; the moments lower that metal by about 10 meV per Pd atom) and fcc Au.", "Our list of phases has no other structure of this formula, so none was compared.", "r²SCAN puts the magnetic metals Cr, Fe and Co too low in energy beside many of their compounds, so one that has been made can seem unstable, most of all where that element is among its competing phases. In our tests, the formation energies of CoSb, Co₂P, Zr₂Co, HfCo₂, FeGe, FeSi and Cr₃Si lay about 0.1 to 0.2 eV per atom above measured ones, but those of Pt's alloys with Cr or Fe (CrPt₃, FePt, FePt₃ and Fe₃Pt) lay about as far below.", "r²SCAN can give a metal moments that are too large, or that the real one lacks, and can choose the wrong order."], "structure": {"cell": {"a": 4.073, "c": 16.289}, "sites": [["Cr", "1a", 0, 0, 0], ["Pd", "1b", 0, 0, 0.5], ["Pd", "2g", 0, 0, 0.2511], ["Au", "1c", 0.5, 0.5, 0], ["Au", "1d", 0.5, 0.5, 0.5], ["Au", "2h", 0.5, 0.5, 0.2507], ["Au", "4i", 0, 0.5, 0.1253], ["Au", "4i", 0, 0.5, 0.3755]], "relaxed_in": "r²SCAN", "before_relaxation": {"source": "a calculated one from the Alexandria database", "space_group": "P4/mmm", "cell": {"a": 4.104, "c": 16.466}, "sites": [["Cr", "1a", 0, 0, 0], ["Pd", "1b", 0, 0, 0.5], ["Pd", "2g", 0, 0, 0.2506], ["Au", "1c", 0.5, 0.5, 0], ["Au", "1d", 0.5, 0.5, 0.5], ["Au", "2h", 0.5, 0.5, 0.2504], ["Au", "4i", 0, 0.5, 0.1247], ["Au", "4i", 0, 0.5, 0.3752]]}}, "values": {"formation_energy_eV_per_atom": -0.083, "energy_above_hull_meV_per_atom": 10, "cohesive_energy_eV_per_atom": 3.64, "band_gap_eV": 0.0, "states_at_fermi_level_per_eV_per_atom": 0.36, "unenhanced_sommerfeld_coefficient_mJ_per_K2_per_mol_of_atoms": 0.86, "density_g_per_cm3": 16.8, "volume_Å3_per_atom": 16.89, "magnetic_order": "antiferromagnetic", "kind_of_order_is_decided_in_this_method": true, "net_moment_μB_per_formula_unit": 0.0, "formation_energy_with_spin_orbit_eV_per_atom": -0.092, "band_gap_with_spin_orbit_eV": 0.0, "states_at_fermi_level_with_spin_orbit_per_eV_per_atom": 0.37, "dimensions_of_bonding": 3, "is_polar": false, "nearest_neighbours_Å": {"Au–Au": 2.87, "Pd–Au": 2.87, "Cr–Au": 2.88}, "neighbours": {"Cr": "12 Au at 2.88 Å [cuboctahedron]", "Pd1 and Pd2": "12 Au at 2.87 to 2.89 Å [cuboctahedron]", "Au1": "4 Cr at 2.88 Å and 8 Au at 2.88 Å [cuboctahedron]", "Au2, Au3 and Au5": "8 Au at 2.87 to 2.88 Å and 4 Pd at 2.87 to 2.88 Å [cuboctahedron]", "Au4": "8 Au at 2.88 Å, 2 Cr at 2.88 Å and 2 Pd at 2.89 Å [cuboctahedron]"}, "lowest_mixture_of_other_formulas": [{"formula": "Pd3Au8", "space_group": "C2/m", "share_of_atoms": 0.688, "formation_energy_eV_per_atom": -0.099, "structure_is_from": "Alexandria"}, {"formula": "CrAu4", "space_group": "I4/m", "share_of_atoms": 0.312, "formation_energy_eV_per_atom": -0.08, "structure_is_from": "the Materials Project"}], "energy_above_that_mixture_meV_per_atom": 10}, "run_times": {"relaxation_and_ground_state": ["The learned potential PET-OMat, first guess at the structure, which DFT may not use (16 atoms): 8 s on 4 vCPUs (AMD EPYC).", "r²SCAN single point, 2 runs (16 atoms, spin-polarised): 23 s (32 k-points) and 66 s (144 k-points, light settings) on 4 vCPUs (Intel Xeon).", "r²SCAN single point, 7 runs (spin-polarised): from 24 s (32 atoms, 72 k-points, light settings) to 65 s (32 atoms, 294 k-points) on 16 vCPUs (Intel Xeon), summing to 5.5 min.", "r²SCAN relaxation (16 atoms, 243 k-points, spin-polarised, 5 steps): 21 s on 16 vCPUs (Intel Xeon).", "r²SCAN single point with band energies (32 atoms, 294 k-points, bands at 63 k-points, spin-polarised): 3.0 min on 16 vCPUs (Intel Xeon).", "r²SCAN single point with density of states (32 atoms, 36 k-points, 288-point k-mesh for the density of states, spin-polarised): 67 s on 16 vCPUs (Intel Xeon).", "r²SCAN+SOC single point with density of states (32 atoms, 36 k-points, 288-point k-mesh for the density of states): 2.0 min on 16 vCPUs (AMD EPYC).", "Together these used 3.3 vCPU-hours."]}}